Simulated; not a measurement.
{"formula": "TiCoAs", "space_group": "Pnma", "property": "dilute substitutional solute", "of": {"solute": "Si"}, "method": {"name": "r²SCAN supercell, relaxed in a fixed cell and corrected for its strain", "program": "dft", "known_error": "In pure non-magnetic metals, plain r²SCAN missed 22 measured heats of solution by 0.13 eV on average and up to 0.5, 32 changes of volume by 0.6 Å³ and up to 3.8, with transition metals' the worst, and 18 bindings with a vacancy by 0.07 eV and up to 0.2, and all three heats at saturation were 0.3 to 0.7 eV too high; no compound was checked."}, "notes": ["One atom of Si took the place of one of As or Ti or Co in a supercell of 48 atoms that repeats every 9.3 Å, and the atoms were relaxed in the fixed cell. Each of three unlike sites was calculated.", "The remaining notes are on the crystal's structure and ground state.", "r²SCAN puts the magnetic metals Cr, Fe and Co too low in energy beside many of their compounds, so one that has been made can seem unstable, most of all where that element is among its competing phases."], "values": {"replaces": "As", "heat_of_solution_from_its_element_eV": -1.61, "chemical_potential_of_the_replaced_atom_for_that_heat_from_its_element_eV": -1.48, "heat_of_solution_at_saturation_eV": 0.15, "change_of_volume_Å3_per_solute_atom": -1.4}, "structure": {"cell": {"a": 6.2, "b": 3.679, "c": 6.989}, "sites": [["Ti", "4c", 0.0242, 0.25, 0.1846], ["Co", "4c", 0.1362, 0.25, 0.5623], ["As", "4c", 0.2614, 0.25, 0.8803]], "relaxed_in": "r²SCAN", "starting_structure": "a calculated one from the Materials Cloud three-dimensional crystals database, as copied in the data set Massive Atomic Diversity"}, "ground_state": {"method": "r²SCAN", "program": "dft", "energy_above_hull_meV_per_atom": 95, "magnetic_order": "none"}, "notes_on_the_results": {"notes": ["Its heat of solution on As is −1.61 eV, counted from Si (space group Fd-3m), so dissolving it gives off heat. That is for the growth of the host that favours the solute most, with a chemical potential, counted from the element at 0 K, of −1.48 eV for As, in equilibrium with solid TiCo from the Materials Project. The heat would be 2.41 eV on Ti and 2.42 eV on Co, in the growth that favours each. So those differences needn't be site preferences. The Si prefers the site of As to that of Co by 4.20 eV where the host is grown poorest in As, the site of As to that of Ti by 2.96 eV where it is poorest in Ti, and the site of As to that of Co by 2.88 eV where it is poorest in Co. At saturation the heat on As is 0.15 eV, with chemical potentials, counted from the elements at 0 K, of −0.79 eV for Si and −0.51 eV for As, in equilibrium with solid TiAs from the Materials Project and solid Co₂TiSi from the Materials Project. The higher the heat at saturation, the less dissolves.", "With the Si on As, relaxing moves the nearest atoms: 4 Co by 0.03 Å inwards on average; 5 Ti by 0.03 Å inwards on average. The Si ends 0.05 Å off the site, and as nearest neighbours has 4 Co at 2.27 to 2.34 Å and 5 Ti at 2.57 to 2.62 Å. By the cell's stress and the host's bulk modulus, each atom of Si would shrink the crystal by 1.4 Å³, or 11% of a mean atom's volume. The Si itself has next to no moment. The cell has a net moment of 0.73 μB. The host's largest moments, up to 0.16 μB, are on 1 Co at 2.4 Å from the solute's site. The heat is that of this magnetic state, though a real metal may screen such moments, and the functional may overstate them.", "On Ti the Si would change the volume by +4.2 Å³, ends 0.61 Å off the site, has a moment of 0.14 μB, and has 3 Co at 2.29 to 2.37 Å and 4 As at 2.55 to 2.71 Å. On Co it would change the volume by +5.2 Å³, has next to no moment, and has 4 As at 2.48 to 2.52 Å, 2 Co at 2.56 Å and 6 Ti at 2.68 to 2.88 Å.", "No site between the atoms was calculated. Each cell was relaxed again after the Si had been pushed 0.3 Å off its place, so that no symmetry could hold it. That gained no more than 0.02 eV. A lower form may still have been missed. Zero-point motion and the entropy of vibrations are left out.", "The remaining notes are on the crystal's structure and ground state.", "The crystal lies 95 meV per atom above another structure of this formula, one built by analogy with a form of TiCoSb, in space group F-43m."]}, "run_times": {"this_property": ["Choice of a supercell: 2 s on 16 vCPUs (AMD EPYC).", "r²SCAN single point, 9 runs: from 7 s (12 atoms, 864 k-points) to 12 min (48 atoms, 6×6×6 k-mesh, spin-polarised) on 16 vCPUs, summing to 38 min.", "r²SCAN relaxation in a fixed cell, 12 runs (48 atoms, 3×3×3 k-mesh): from 24 s (4 steps) to 8.6 min (spin-polarised, 6 steps) on 16 vCPUs, summing to 29 min.", "Together these used 18 vCPU-hours.", "Its runs, timed or not, include those on the perfect crystal, but not any shared ones behind its elements' energies and its competing phases."]}}